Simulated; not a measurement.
{"formula": "CsBF4", "space_group": "Pnma", "property": "barrier to an ion's migration", "of": {"ion": "Cs", "charge": 1, "mechanism": "vacancy", "path": "the easiest"}, "method": {"name": "HSE06 in a supercell, on paths from nudged elastic bands in the learned potential PET-MAD", "program": "The DFT code, with UPET 0.3.1 and ASE 3.30 for the paths", "known_error": "In our tests on 21 barriers of charged defects in insulators, nearly all of them vacancies, HSE06 missed the measured one by 0.16 eV on average and was too low in 17, where r²SCAN missed by 0.13 eV."}, "notes": ["The barrier is the least energy, above the lowest form of one isolated vacancy, at which the hops that were found join into an endless path. The energy to make the vacancy, its binding to other defects, and zero-point motion are left out.", "The supercell has 48 atoms and repeats every 9.5 Å, with the crystal's lattice held. The vacancy is made by removing Cs⁺, against a uniform background charge, so no polaron goes with it. The lattice is r²SCAN's, and HSE06's own could give another barrier. The potential has no notion of charge, so its own energies may be those of another charge.", "The potential's own figures and the size corrections come from structures that the learned potential PET-MAD relaxed and DFT didn't. The potential was trained on r²SCAN, and has no notion of charge.", "Each energy has its own size correction, for the strain between the defect and its periodic copies, which the potential finds in a cell of 288 atoms. By a sum over point charges, the charge's interaction with its copies makes the barrier too high by about 0.6 eV divided by the static permittivity, which wasn't calculated.", "HSE06 samples the supercell's whole zone with one special k-point.", "The search follows a limited number of forms and hops, and can miss a lower path.", "Fixed settings of the search for hops, unless a run says otherwise: BFGS relaxes the defect's forms to 0.015 eV/Å or for 150 steps, whichever comes first. Each hop is first relaxed halfway along, in up to 5 of the roomiest ways past the atoms in between. Only hops that may bear on a barrier, and a few more, get a band, by one of those ways. Another way gets one only if its middle lies below that band's top, so a lower way can be missed. A band starts with 5 to 9 images between its ends, and has springs of 1 eV/Å² and the improved tangent. FIRE moves it to 0.3 eV/Å or for 25 steps, and then, with its top image climbing and looser limits for the others, to 0.04 eV/Å or for 80 steps. A band that passes a resting place is split there. A top image that hasn't settled is then moved on its own, by BFGS. A hop is given up if its ends relax to other places, if over 0.12 eV/Å is left on its top image, or if an atom jumps over 2.2 Å between images. In a larger cell BFGS relaxes each form and saddle to 0.01 eV/Å or for 110 steps, with a saddle kept from moving along its unstable mode, or along its band if none is found. It counts as lost there if its fastest atom's distance to one of its 4 nearest neighbours changes by over 0.3 Å. Any band still running 120 minutes into the search is stopped, and so is any relaxation at 180 minutes.", "Fixed settings of the denser bands in PET-MAD: up to 12 hops that still have no saddle, and may decide the easiest path or the barrier that was asked for, get such bands from two starts, and keep the lower. Those have 7 to 35 images between their ends, whatever number the run has set, and springs of 5 eV/Å². FIRE moves them whole for up to 250 steps, and only then do their top images climb, by BFGS. They are given up 220 minutes into the search, and in this potential the search's other two limits on time are 180 minutes longer than usual.", "Fixed settings of DFT's correction of a hop: it takes up to 10 quasi-Newton steps, which start from the potential's force constants and move no atom over 0.2 Å. They end once the next is predicted to change the energy by under 0.02 eV, or 0.06 after the last that is allowed, and that change is added. A saddle whose first forces reach 0.15 eV/Å (rms) is also tested by a step off it, if any step is left. HSE06 takes its own such steps after the semilocal functional's, from that one's geometry and force constants wherever it has settled the cell.", "The remaining notes are on the crystal's structure and ground state.", "The gap of a halide in r²SCAN is typically 25 to 35% too narrow, by our tests."], "caution": "The crystal's structure or ground state is in some doubt; see the notes after the results.", "structure": {"cell": {"a": 9.73, "b": 5.702, "c": 7.653}, "sites": [["Cs", "4c", 0.1967, 0.25, 0.1559], ["B", "4c", 0.0406, 0.25, 0.7047], ["F", "4c", 0.1237, 0.25, 0.556], ["F", "4c", 0.4013, 0.25, 0.8405], ["F", "8d", 0.0693, 0.0494, 0.806]], "relaxed_in": "r²SCAN", "starting_structure": "a measured one from the Crystallography Open Database"}, "values": {"barrier_eV": 0.51, "path_crosses_the_crystal": "in the bc plane", "hops_calculated_in_DFT": [{"between": "two Cs sites", "length_Å": 4.88, "saddle_above_the_lowest_form_eV": 0.51}], "neighbours_of_the_moving_ion": {"at_the_limiting_saddle": "5 F at 2.86 to 3.29 Å, 3 more F at 3.39 to 3.57 Å and 4 B at 3.59 to 3.98 Å", "nearest_other_atom_there": "F at 3.62 Å", "nearest_F_when_it_is_on_its_lattice_site": "12 at 3.07 to 3.43 Å"}, "size_correction_in_the_barrier_eV": -0.11, "by_the_learned_potential_alone": {"barrier_eV": 0.52, "energies_along_the_limiting_hop_without_size_correction_eV": [0.0, 0.13, 0.35, 0.56, 0.6, 0.62, 0.63, 0.5, 0.25, 0.09, 0.0], "limiting_hop_bows_by_Å": 0.5}}, "ground_state": {"method": "r²SCAN", "program": "dft", "energy_above_hull_meV_per_atom": 0, "magnetic_order": "none"}, "notes_on_the_results": {"notes": ["For the vacancy, DFT's energy is that of a structure which the potential relaxed and DFT didn't, since DFT's forces on it were already small.", "For comparison, r²SCAN by the DFT code puts the limiting saddle 0.50 eV above the same form of the vacancy, with the same correction for the cell's size, where HSE06 has 0.51. r²SCAN's forces were already small for the vacancy, which it left as the potential had relaxed it.", "On the vacancy as the potential had relaxed it, HSE06 found forces of 0.08 eV/Å (rms), for which the change from relaxing, under 0.02 eV, was only estimated. On the saddle as r²SCAN had relaxed it, HSE06 found forces of 0.19 eV/Å (rms), and took 1 step, which moved atoms by up to 0.06 Å.", "Of 5 candidate hops, the potential has a finished band for each. With no correction for the cell's size, it has the limiting hop's top at 0.63 eV. The lowest hops that this calculation left to the potential are one of 5.70 Å along b, with its top at 0.90 eV; one of 5.34 Å, at 1.04 eV; one of 5.07 Å in the ac plane, at 1.20 eV.", "HSE06's barrier was sought only for the easiest path. In the semilocal functional, the easiest path takes 0.50 eV, and joining hops into one network in all three directions takes 0.96 eV without a size correction, by a calculation that rests partly on structures which only the potential relaxed.", "In the supercell the potential has 0.63 eV for the saddle that limits its own easiest path, and on the same structures, with no atom moved, a second potential, PET-OMat, has 0.67 eV.", "The remaining notes are on the crystal's structure and ground state.", "Learned potentials relaxed some other structures of this formula and put them higher, and DFT didn't calculate them, so one may still be lower."]}, "run_times": {"this_property": ["HSE06 single point, 5 runs: from 20 s (24 atoms, 12 k-points) to 25 s (47 atoms, 1 k-point, charged cell) on 16 vCPUs (AMD EPYC), summing to 1.9 min.", "r²SCAN single point, 5 runs: from 8 s (24 atoms, 12 k-points) to 19 s (47 atoms, 1 k-point, charged cell) on 4 vCPUs (AMD EPYC), summing to 75 s.", "The learned potential PET-MAD, relaxations and nudged elastic bands for a vacancy's hops, then single points of the smaller cell in PET-OMat (47 atoms, at least 5 paths, minima and saddles relaxed again with 287 atoms): 16 min on 16 vCPUs (AMD EPYC).", "The learned potential PET-MAD, finite-difference Hessian to precondition DFT's steps, 2 runs (47 atoms): 42 to 43 s each on 4 vCPUs (AMD EPYC).", "Together these used 4.8 vCPU-hours."]}}